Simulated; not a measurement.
{"formula": "Sc3Zr3PdTe2", "space_group": "P-62m", "property": "orbital make-up of the electronic states", "method": {"name": "r²SCAN, with Löwdin's projections of the states", "program": "our DFT code", "known_error": "In our tests on 61 crystals, our DFT code and VASP agreed within 0.05 eV on a centre and 1 point on a share nine times in ten, but another choice of orbitals often changes a share by 10 to 60% of itself, and typically moves a centre by 0.1 eV, or by 0.3 for an early metal's d and 0.7 for a metal's p."}, "notes": ["Our DFT code projects the states on free atoms' orbitals, made orthogonal by Löwdin's method, and our own script averages over energy, so counts and shares are approximate.", "A shell's centre is the mean energy of the middle 80% of its filled states, over all its element's atoms, and its marks are the means around their 10% and 90% points. Its count includes its share of the bonds, so a formally empty shell has one too.", "Energies are from the Fermi level, and states are counted down to −12 eV, or −17 for Sc 3d, Zr 4d, Te 5s and Te 5p. A shell may have gaps between its marks, so its centre is a mean and needn't be a level. Weight in a distant band can pull a mark far out, and the centre too.", "Densities of states are of both spins, and are converged to about 5%, except beside narrow peaks and in dips. Those at the Fermi level are averaged over about 0.1 eV, so beside a steep edge they take in its tail.", "The rest of the states lies in shells that aren't named, such as most elements' outer s, or in no orbital, as between the atoms. Most metals' empty p shells aren't projected on, so their neighbours' counts and shares take in part of that weight.", "The d shell of Sc is wide enough to take in part of the neighbours' states, so its weight in the filled states and at the Fermi level can be too high.", "These states are calculated without spin–orbit coupling, which would split Te 5p."], "structure": {"cell": {"a": 7.839, "c": 3.661}, "sites": [["Sc", "3f", 0.2474, 0, 0], ["Zr", "3g", 0.593, 0, 0.5], ["Pd", "1b", 0, 0, 0.5], ["Te", "2c", "1/3", "2/3", 0]], "relaxed_in": "r²SCAN", "starting_structure": "a calculated one from the Open Quantum Materials Database"}, "values": {"filled_shells": {"Sc 3d": {"electrons_per_atom": 1.9, "centre_eV": -1.56, "lower_mark_eV": -4.7, "upper_mark_eV": -0.1}, "Zr 4d": {"electrons_per_atom": 3.3, "centre_eV": -1.78, "lower_mark_eV": -5.6, "upper_mark_eV": -0.4}, "Pd 4d": {"electrons_per_atom": 9.2, "centre_eV": -3.89, "lower_mark_eV": -4.3, "upper_mark_eV": -3.4}, "Te 5s": {"electrons_per_atom": 1.6, "centre_eV": -13.05, "lower_mark_eV": -13.5, "upper_mark_eV": -11.4}, "Te 5p": {"electrons_per_atom": 4.3, "centre_eV": -4.99, "lower_mark_eV": -6.2, "upper_mark_eV": -3.0}}, "states_at_the_fermi_level_per_eV_per_atom": 0.95, "mean_states_per_eV_per_atom_in_ranges_from_the_fermi_level": {"−1.5 to 0 eV": 0.92, "−0.3 to 0 eV": 0.93, "0 to 0.3 eV": 0.64, "0 to 1.5 eV": 0.86}, "shares_at_the_fermi_level_percent": {"Sc 3d": 44, "Zr 4d": 38, "Pd 4d": 2, "Te 5p": 1, "the rest": 14}, "states_at_the_fermi_level_per_eV_per_atom_of_its_element": {"Sc 3d": 1.25, "Zr 4d": 1.09, "Pd 4d": 0.2, "Te 5s": 0.01, "Te 5p": 0.054}}, "ground_state": {"method": "r²SCAN", "program": "our DFT code", "energy_above_hull_meV_per_atom": 60, "magnetic_order": "none"}, "notes_on_the_results": {"notes": ["Within 1.5 eV of the Fermi level the density of states, per eV and atom and averaged over about 0.1 eV, is highest (1.58) at the upper end of that range. Within 1.5 eV of the Fermi level it is lowest (0.37) at −0.40 eV."]}, "run_times": {"this_property": ["Our DFT code, r²SCAN single point with density of states (9 atoms, 360 k-points, 1,800-point k-mesh for the density of states): 42 s on 16 vCPUs (Intel Xeon)."]}}